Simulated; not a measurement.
{"formula": "AgScSe2", "space_group": "P2_12_12_1", "property": "lattice thermal conductivity", "of": {"temperature_K": 300}, "method": {"name": "the phonons' Boltzmann equation with three-phonon, four-phonon and isotope scattering, and wave-like tunnelling between branches, on forces from r²SCAN", "program": "The DFT code, phono3py 4.13 and FourPhonon 1.3, with our own scripts for the force constants", "known_error": "In our test of r²SCAN near 300 K on 7 crystals with such strongly damped phonons, it was typically a factor of 1.4 from the measured value, and mostly too low."}, "notes": ["The crystal is taken as perfectly ordered, and any mixing of its elements on one kind of site, as in a solid solution, would usually lower the conductivity, and greatly if their masses differ widely.", "The conductivity is a mean over directions, for the perfect lattice as it is at 0 K, whether or not that survives to this temperature.", "The force constants were fitted to the forces in 86 randomly displaced supercells, with Born charges found by perturbation theory with r²SCAN.", "The strongest bonds set the cubic forces' share, which says little of a loosely held atom.", "The carriers' medians are weighted by the heat that each mode carries, and that of the free path needn't be the product of the other two. These medians follow whichever modes still carry the heat, so more scattering can raise them.", "Branches are counted from the lowest at each wavevector.", "The phonons' mesh has 455 wavevectors, and a listed mode's share of the heat is that of all its equivalent wavevectors together. The modes nearest Γ also stand for the longer waves that the mesh misses, so their shares, and those of the lowest frequencies, depend on the mesh. The four-phonon rates are sampled at random, so the lifetime and share of a mode that is scattered mostly that way can be far off.", "Tunnelling between branches is in the conductivity, and is left out of the shares of the heat and of the medians.", "An element's sites are numbered in the order in which the structure lists them.", "Wavevectors q are in the reciprocal axes of the conventional cell.", "The remaining notes are on the crystal's structure and ground state.", "A real form can lie above another if it is made at high pressure or temperature. DFT can also misrank two forms, as r²SCAN puts rutile above anatase, and hcp Co above bcc.", "r²SCAN puts Cu's and Ag's filled d levels too high, so such a compound's gap is typically 0.6 to 1.1 eV too narrow, and can close."], "caution": "Some of these results are doubtful; see the notes after them.", "structure": {"cell": {"a": 3.988, "b": 6.775, "c": 13.224}, "sites": [["Ag", "4a", 0.0245, 0.2133, 0.3811], ["Sc", "4a", 0.2254, 0.7196, 0.3698], ["Se", "4a", 0.224, 0.5765, 0.7252], ["Se", "4a", 0.2303, 0.9709, 0.531]], "relaxed_in": "r²SCAN", "starting_structure": "a calculated one from the Materials Project"}, "values": {"conductivity_W_per_m_K": 0.8, "conductivity_by_axis_W_per_m_K": {"a": 0.91, "b": 0.64, "c": 0.84}, "isotopically_pure_conductivity_W_per_m_K": 0.8, "conductivity_in_100_nm_grains_W_per_m_K": 0.71, "conductivity_by_axis_within_one_100_nm_grain_W_per_m_K": {"a": 0.79, "b": 0.58, "c": 0.75}, "frequency_below_which_heat_is_carried_in_100_nm_grains_cm-1": {"50%": 40, "90%": 221}, "percent_of_heat_by_the_lowest_three_branches_in_100_nm_grains": 38, "lattice_thermal_diffusivity_mm2_per_s": 0.45, "isochoric_heat_capacity_MJ_per_m3_K": 1.78, "heat_carriers": {"median_free_path_nm": 5.9, "median_speed_km_per_s": 1.7, "median_lifetime_ps": 4.6, "percent_of_heat_capacity_that_carries_half_the_heat": 0.55}, "frequency_below_which_heat_is_carried_cm-1": {"50%": 31, "90%": 211}, "percent_of_heat_by_frequency_cm-1": {"0 to 25": 45, "25 to 50": 18, "50 to 75": 6, "75 to 100": 5, "100 to 125": 4, "125 to 150": 3, "150 to 175": 2, "175 to 200": 3, "200 to 225": 7, "225 to 250": 5, "over 250": 2}, "percent_of_heat_by_branch": {"1": 21, "2": 20, "3": 8, "4": 3, "5": 8, "6": 2, "7 to 48": 39}, "modes_that_carry_the_most_heat": [{"branch": 2, "at": "q = (1/13, 0, 0)", "equivalent_wavevectors": 2, "frequency_cm-1": 14, "speed_km_per_s": 2.2, "lifetime_ps": 49, "percent_of_heat": 4.8}, {"branch": 1, "at": "q = (1/13, 0, 0)", "equivalent_wavevectors": 2, "frequency_cm-1": 12, "speed_km_per_s": 1.9, "lifetime_ps": 63, "percent_of_heat": 4.6}, {"branch": 3, "at": "q = (0, 0, 1/5)", "equivalent_wavevectors": 2, "frequency_cm-1": 21, "speed_km_per_s": 3.8, "lifetime_ps": 19, "percent_of_heat": 4.0}, {"branch": 1, "at": "q = (1/13, 0, 1/5)", "equivalent_wavevectors": 4, "frequency_cm-1": 15, "speed_km_per_s": 1.8, "lifetime_ps": 31, "percent_of_heat": 3.3}, {"branch": 2, "at": "q = (0, 0, 1/5)", "equivalent_wavevectors": 2, "frequency_cm-1": 12, "speed_km_per_s": 2.2, "lifetime_ps": 44, "percent_of_heat": 3.2}, {"branch": 2, "at": "q = (0, 1/7, 1/5)", "equivalent_wavevectors": 4, "frequency_cm-1": 18, "speed_km_per_s": 1.8, "lifetime_ps": 20, "percent_of_heat": 2.4}, {"branch": 5, "at": "q = (1/13, 0, 1/5)", "equivalent_wavevectors": 4, "frequency_cm-1": 32, "speed_km_per_s": 3.1, "lifetime_ps": 7.3, "percent_of_heat": 2.4}, {"branch": 1, "at": "q = (1/13, 1/7, 0)", "equivalent_wavevectors": 4, "frequency_cm-1": 18, "speed_km_per_s": 1.7, "lifetime_ps": 22, "percent_of_heat": 2.3}], "heat_capacity_weighted_anharmonic_linewidth_percent_of_frequency": 7.7, "cubic_forces_at_classical_thermal_displacements_percent_of_harmonic": 23, "four_phonon_percent_of_heat_carrying_phonons_scattering": 15, "tunnelling_percent_of_conductivity": 41}, "ground_state": {"method": "r²SCAN", "program": "dft", "energy_above_hull_meV_per_atom": 18, "magnetic_order": "none"}, "notes_on_the_results": {"notes": ["The conductivity would be 11% higher without four-phonon scattering, and unchanged in the relaxation-time approximation.", "Our own correction for the longest sound waves, which phono3py's mesh samples poorly, gives 9% of the conductivity.", "The grains' walls are taken to scatter every phonon. The conductivity in grains includes 0.33 W/(m K) of tunnelling, which was calculated again with the walls' scattering added to the modes' widths. The values by axis within one grain include tunnelling.", "Tunnelling isn't calculated again for the mean values without four-phonon scattering and with one isotope of each element, but is held at 0.32 W/(m K).", "By the fitted force constants, the lowest optical mode at Γ is 25 cm⁻¹, with 82% of its kinetic energy on Ag and 16% on Se (15% on Se1); and the lowest mode of the waves that double the cell, at q = (0, 0, 1/2), is 22 cm⁻¹, with 63% of its kinetic energy on Ag and 31% on Se (21% on Se1). Under 40 cm⁻¹ the fit can be off by tens of cm⁻¹, and can hide a weak instability. A mode can be low because its atoms are heavy, so these shares needn't show which atom is held most loosely.", "At 300 K its phonons are strongly damped. Heat then also shifts their frequencies, which is left out, and can change the value by a third or more.", "A separate calculation of its harmonic spectrum, by frozen waves, found no imaginary mode at its own wavevectors.", "The remaining notes are on the crystal's structure and ground state.", "Another structure of this formula, one from the Materials Project in space group P-3m1, lies 18 meV per atom below the crystal."]}, "run_times": {"this_property": ["Drawing of randomly displaced supercells: 1 s on 4 vCPUs (AMD EPYC).", "r²SCAN single point, 90 runs: from 13 s (48 atoms, 8 k-points) to 59 s (80 atoms, 16 k-points) on 16 vCPUs, summing to 43 min.", "r²SCAN DFPT permittivity and Born charges with their ground state (16 atoms, 64 k-points, further k-points of its own for the field's response): 68 s on 16 vCPUs (AMD EPYC).", "phono3py and FourPhonon, phonon Boltzmann transport with three-phonon scattering and randomly sampled four-phonon processes, after a fit of force constants to given forces (16 atoms, 455 three-phonon q-points): 3.4 min on 16 vCPUs (Intel Xeon).", "Together these used 13 vCPU-hours."]}}